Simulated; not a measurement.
{"formula": "YIr2", "space_group": "Fd-3m", "property": "vacancy", "of": {"defect": "Y vacancy", "charge": 0}, "method": {"name": "r²SCAN supercell, relaxed in a fixed cell", "program": "dft", "known_error": "In 25 pure metals the vacancy's energy was 0.3 eV from the measured one on average and up to 1.1 eV off; no alloy or metallic compound was checked, and of magnetic compounds only two oxides, whose O vacancies were 0.3 and 0.9 eV too high."}, "notes": ["It is in a supercell of 48 atoms that repeats every 10.7 Å.", "In the compound the chemical potential of Y is at most its element's, and wherever it is lower, the vacancy costs less by as much.", "The values leave out spin–orbit coupling."], "caution": "Some of these results are doubtful; see the notes after them.", "values": {"formation_energy_with_its_atom_put_in_its_element_eV": 3.46, "the_same_with_no_atom_moved_eV": 4.38, "element_as": "hcp Y (space group P6_3/mmc, ferromagnetic in r²SCAN, unlike the real metal; the moments lower that metal by about 40 meV per Y atom)", "change_of_net_moment_muB": 0.0}, "structure": {"origin_choice": 2, "cell": {"a": 7.539}, "sites": [["Y", "8a", 0.125, 0.125, 0.125], ["Ir", "16d", 0.5, 0.5, 0.5]], "relaxed_in": "r²SCAN", "starting_structure": "a measured one from the Crystallography Open Database"}, "ground_state": {"method": "r²SCAN", "program": "dft", "energy_above_hull_meV_per_atom": 0, "magnetic_order": "none"}, "notes_on_the_results": {"notes": ["The energy with no atom moved is rough, since it adds the gain by relaxing as found on the relaxation's coarser k-points.", "Relaxing moves the nearest atoms: 12 Ir by 0.05 Å outwards; 4 Y by 0.38 Å inwards.", "The final run's finer k-points raised the vacancy's energy by 0.24 eV, which is included. A learned potential (PET-OMat) gave DFT its first guess, and found no other low minimum by pushing the atoms around this vacancy. From the undistorted crystal, DFT reached the same energy.", "The remaining notes are on the crystal's structure and ground state.", "Spin–orbit coupling takes the ground state's density of states at the Fermi level from 0.52 to 0.73 per eV per atom. So large a change may come from a sharp peak, and is then unreliable."]}, "run_times": {"this_property": ["The learned potential PET-OMat, relaxations of a supercell with a vacancy (47 atoms, 1 defect position): 30 s on 16 vCPUs (Intel Xeon).", "r²SCAN relaxation in a fixed cell, 3 runs (16 k-points): from 14 s (48 atoms, 3 steps) to 18 s (47 atoms, 5 steps) on 16 vCPUs (AMD EPYC), summing to 47 s.", "r²SCAN single point, 5 runs (47 atoms): from 18 s (16 k-points, spin-polarised) to 49 s (6×6×6 k-mesh) on 16 vCPUs (AMD EPYC), summing to 2.1 min.", "r²SCAN single point, 3 runs: from 4 s (6 atoms, 128 k-points) to 25 s (47 atoms, 16 k-points) on 4 vCPUs (AMD EPYC), summing to 40 s.", "Together these used 57 vCPU-minutes.", "Its runs, timed or not, include those on the perfect crystal, but not any shared ones behind its element's energy."]}}